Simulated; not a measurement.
{"formula": "Y4Ir7Ge6", "space_group": "Im-3m", "property": "electric field gradients and quadrupole couplings", "method": {"name": "r²SCAN", "program": "dft", "known_error": "These runs use's own PAW data, which differ from the ground state's."}, "notes": ["The gradients are for atoms at rest. Vzz is the tensor's principal value of largest size. A coupling is the size of eQVzz/h, for the isotope's tabulated quadrupole moment Q (Stone, IAEA, INDC(NDS)-0833, 2021). A site's number counts its element's sites in the structure's order.", "Spin–orbit coupling is left out, which can move the gradients at and beside Ir. In our tests it moved some heavy elements' by next to nothing, and Bi's in Bi₂Se₃ by over half."], "caution": "Some of these results are doubtful; see the notes after them.", "values": {"sites": {"Y": {"Vzz_1e21_V_per_m2": 14.8, "asymmetry": 0.0}, "Ir1": {"Vzz_1e21_V_per_m2": 0.0}, "Ir2": {"Vzz_1e21_V_per_m2": 3.33, "asymmetry": 0.0, "Vzz_axis": "along ⟨100⟩", "isotope": "191Ir", "quadrupole_coupling_size_MHz": 65.8, "highest_NQR_line_MHz": 32.9}, "Ge": {"Vzz_1e21_V_per_m2": 1.22, "asymmetry": 0.0, "isotope": "73Ge", "quadrupole_coupling_size_MHz": 5.79, "highest_NQR_line_MHz": 0.965}}}, "structure": {"cell": {"a": 8.36}, "sites": [["Y", "8c", 0.25, 0.25, 0.25], ["Ir", "2a", 0, 0, 0], ["Ir", "12d", 0.25, 0, 0.5], ["Ge", "12e", 0.32, 0, 0]], "relaxed_in": "r²SCAN", "starting_structure": "a calculated one from the Open Quantum Materials Database"}, "ground_state": {"method": "r²SCAN", "program": "dft", "energy_above_hull_meV_per_atom": 0, "magnetic_order": "none"}, "notes_on_the_results": {"notes": ["By Löwdin's projections in the DFT code, Ir2's d orbitals hold 8.06 electrons, and dxy + dx²−y² − (dxz + dyz)/2 − dz² is +0.18, with z along the axis of Vzz. These counts move charge from anions to cations, so they compare only between sites with like neighbours, and to about 0.03 electron. A positive imbalance makes Vzz more positive, but uneven p orbitals, which aren't counted, often outweigh it.", "The gradient at Ir2 is less sure than the known error says.", "At Y and Ge, a coarser mesh of k-points may change the gradient by up to a quarter, or by 0.04 × 10²¹ V/m² where it is small."]}, "run_times": {"this_property": ["r²SCAN single point with electric field gradients (17 atoms, 9×9×9 k-mesh): 70 s on 4 vCPUs (Intel Xeon).", "r²SCAN single point with electric field gradients on a coarser k-mesh as a check (17 atoms, 7×7×7 k-mesh): 38 s on 4 vCPUs (Intel Xeon).", "r²SCAN single point (17 atoms, 7×7×7 k-mesh): 14 s on 4 vCPUs (AMD EPYC).", "Together these used 8.1 vCPU-minutes."]}}